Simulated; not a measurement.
{"formula": "Co3Se4O10Cl2", "space_group": "C2/m", "property": "surface energy and band edges", "of": {"face": "(1 1 -1)", "termination": "Cl, with Co at 0.45 Å and SeO at 0.83 Å beneath it as cut"}, "method": {"name": "r²SCAN+U (U = 2.3 eV on Co) on a slab", "program": "dft"}, "notes": ["The cut breaks 3.4 Co–Cl (2.52 to 2.53 Å) and 3.4 Co–O (2.10 to 2.12 Å) bonds per nm², for the two new faces together.", "In the slab's middle, the orbitals that have a U started from the crystal's own filling. Near its faces they went on from a thinner slab's, which had started from that too. The free atoms were slightly shaken. The outer ions' other fillings weren't searched, and one may lie lower.", "The slab is bare and stoichiometric. A learned potential (PET-OMat) chose its cut and starting positions, from which r²SCAN+U relaxed it, with its middle held.", "The remaining notes are on the crystal's structure and ground state.", "In our tests on oxides, the gap in r²SCAN with a U missed measured ones by 0.5 eV on average, and was about as often too wide as too narrow.", "r²SCAN+U can choose the wrong magnetic order, or give one to a crystal that really has none."], "caution": "Some of these results are doubtful; see the notes after them.", "values": {"surface_energy_J_per_m2": null, "ionisation_energy_eV": null, "electron_affinity_eV": null}, "structure": {"cell": {"a": 7.261, "b": 13.992, "c": 5.88, "beta": 107.32}, "sites": [["Co", "2a", 0, 0, 0], ["Co", "4h", 0, 0.1285, 0.5], ["Se", "8j", 0.1521, 0.3386, 0.7749], ["Cl", "4i", 0.2103, 0, 0.7482], ["O", "4h", 0, 0.387, 0.5], ["O", "8j", 0.1403, 0.1085, 0.2363], ["O", "8j", 0.1877, 0.2253, 0.7126]], "relaxed_in": "r²SCAN+U (U = 2.3 eV on Co)", "starting_structure": "a calculated one from the Materials Project", "slab": {"atoms": 95, "thickness_A": 24.3, "surface_cell": {"a": 7.88, "b": 7.87, "gamma": 108.8}}}, "ground_state": {"method": "r²SCAN+U", "program": "dft", "energy_above_hull_meV_per_atom": 0, "magnetic_order": "ferrimagnetic"}, "notes_on_the_results": {"notes": ["The slab, or the cell that it's set against, may not have kept the crystal's state of spins and orbitals. So its figures are unreliable, and none is given as a value."], "on_the_method": {"known_error": "None applies, since it gives no value."}}, "run_times": {"this_property": ["The learned potential PET-OMat, first guess at the structure, which DFT may not use (19 atoms): 8 s on 4 vCPUs (Intel Xeon).", "The learned potential PET-OMat, screening and relaxations of candidate slabs, 3 runs (at most 96 atoms): from 97 s (1 face) to 6.6 min (13 faces) on 16 vCPUs, summing to 13 min.", "r²SCAN+U relaxation in a fixed cell, 10 runs (spin-polarised): from 60 s (19 atoms, 54 k-points, 7 steps) to 28 min (95 atoms, 9 k-points, cell with vacuum, 6 steps) on 16 vCPUs, summing to 84 min.", "r²SCAN+U single point, 10 runs (spin-polarised): from 31 s (19 atoms, 54 k-points) to 4.4 min (57 atoms, 12 k-points, cell with vacuum) on 16 vCPUs (Intel Xeon), summing to 21 min.", "r²SCAN+U single point, 2 runs (19 atoms, spin-polarised): 77 s (45 k-points) and 86 s (48 k-points) on 4 vCPUs (Intel Xeon).", "r²SCAN+U single point with band energies, 2 runs (spin-polarised, cell with vacuum): 4.9 min (57 atoms, 12 k-points, bands at 29 k-points) and 5.5 min (95 atoms, 9 k-points, bands at 20 k-points) on 16 vCPUs (Intel Xeon).", "r²SCAN+U single point with band energies, 2 runs (19 atoms, 24 k-points, bands at 1 k-point, spin-polarised): 39 s each on 4 vCPUs (Intel Xeon).", "HSE06 single point with band energies (19 atoms, 24 k-points, bands at 3 k-points, spin-polarised): 2.9 min on 16 vCPUs (Intel Xeon).", "HSE06 single point, with its SCF unconverged, 2 runs (38 atoms, 6 k-points, spin-polarised, cell with vacuum): 7.0 to 15 min each on 16 vCPUs (Intel Xeon).", "Together these used 41 vCPU-hours.", "These runs were for 4 cuts of its faces together."]}}